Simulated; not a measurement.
{"formula": "LiNb3O8", "space_group": "Cm", "property": "effective masses", "method": {"name": "r²SCAN without spin–orbit coupling or phonons, as the bare bands' conductivity masses, averaged over each edge's carriers at 300 K", "program": "The DFT code and BoltzTraP2 26.3.1"}, "notes": ["A carrier's mass is the harmonic mean over directions.", "The distance to the next band is the least at one k-point, among the states within 0.1 eV of the edge.", "Values are capped at 50 mₑ. A heavier mass is only rough, and the interpolation's noise can make it far too light.", "Coordinates of k are in the reciprocal axes of the conventional cell.", "The remaining notes are on the crystal's structure and ground state.", "The gap in r²SCAN is typically 20 to 30% too narrow, by our tests."], "caution": "Some of these results are doubtful; see the notes after them.", "structure": {"cell": {"a": 12.977, "b": 3.835, "c": 6.747, "beta": 107.84}, "sites": [["Li", "2a", 0, 0, 0], ["Nb", "2a", 0.0806, 0, 0.5609], ["Nb", "2a", 0.2819, 0, 0.0128], ["Nb", "2a", 0.3826, 0, 0.6104], ["O", "2a", 0.0473, 0, 0.2917], ["O", "2a", 0.1336, 0, 0.9101], ["O", "2a", 0.2365, 0, 0.6327], ["O", "2a", 0.3168, 0, 0.3038], ["O", "2a", 0.4239, 0, 0.9029], ["O", "2a", 0.5433, 0, 0.5917], ["O", "2a", 0.8038, 0, 0.9876], ["O", "2a", 0.9201, 0, 0.6017]], "relaxed_in": "r²SCAN", "starting_structure": "a calculated one from the Alexandria database"}, "values": {"electron_mass_mₑ": 5.5, "electron_masses_by_direction_mₑ": {"along b": 2.6, "along a": 6.2, "normal to the ab plane": "over 50"}, "electron_density_of_states_mass_mₑ": 14, "effective_density_of_conduction_states_at_300_K_per_cm3": 1.4e+21, "conduction_bottom_at": "near k = (0.6, 0.37, −0.47)", "distance_to_the_next_conduction_band_eV": 0.38, "hole_mass_mₑ": 5.7, "hole_masses_by_direction_mₑ": {"along b": 2.0, "at 10° from the normal to the bc plane": 33, "at 10° from c": "over 50"}, "hole_density_of_states_mass_mₑ": 12, "effective_density_of_valence_states_at_300_K_per_cm3": 1.1e+21, "valence_top_at": "near k = (0.96, 0.46, −0.45)", "distance_to_the_next_valence_band_eV": 0.29}, "ground_state": {"method": "r²SCAN", "program": "dft", "energy_above_hull_meV_per_atom": 63, "magnetic_order": "none"}, "notes_on_the_results": {"notes": ["Electrons, whose edge lies at a point near k = (0.6, 0.37, −0.47): 2.64 mₑ along b, 6.25 along a and 120 normal to the ab plane, with a harmonic mean of 5.48. Their density-of-states mass, with all bands and valleys, is 14.3 mₑ. At the edge's own wavevector, the next band lies 0.55 eV higher. Among the states within 0.1 eV of the edge, that vertical distance falls to about 0.38 eV.", "The valence band comes within 0.02 eV of its top at the zone-boundary point k = (0.5, 0.5, 0) too.", "Holes, whose edge lies at a point near k = (0.96, 0.46, −0.45): 2.04 mₑ along b, 32.7 at 10° from the normal to the bc plane and 140 at 10° from c, with a harmonic mean of 5.68. Their band comes within 0.02 eV of that edge at the zone-boundary point k = (0.5, 0.5, 0). Their density-of-states mass, with all bands and valleys, is 12.4 mₑ. At the edge's own wavevector, the next band lies 0.47 eV lower. Among the states within 0.1 eV of the edge, that vertical distance falls to about 0.29 eV.", "The remaining notes are on the crystal's structure and ground state.", "The crystal lies 63 meV per atom above another structure of this formula, a measured one (COD 9015591) in space group P2_1/c."], "on_the_method": {"known_error": "We have no test on bands as narrow as its electrons' and holes', whose masses depend strongly on the functional, and whose real carriers often hop as small polarons."}}, "run_times": {"this_property": ["r²SCAN single point with band energies, 5 runs (12 atoms, 72 k-points): from 9 s to 14 s (both of those: bands at 320 k-points) on 16 vCPUs (AMD EPYC), summing to 57 s.", "r²SCAN single point with band energies (12 atoms, 72 k-points, bands at 2 k-points): 10 s on 4 vCPUs (AMD EPYC).", "BoltzTraP2, band interpolation and Boltzmann transport (12 atoms, 4 bands, 652 irreducible k-points): 8 s on 4 vCPUs (AMD EPYC).", "Together these used 16 vCPU-minutes."]}}